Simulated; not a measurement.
{"material": "amorphous Ta₂O₅ on InGaP₂", "family": "amorphous insulators on silicon, germanium and other cubic channels", "design": {"channel": "InGaP2", "host": "Ta", "guest": null, "share": 0.5, "nitrogen": 0}, "what": "one periodic stack of amorphous Ta₂O₅ and InGaP₂(001), with two interfaces", "formula": "Ga24In24Ta36O102P40", "method": "A stack is periodic, with two abrupt interfaces on InGaP₂(001), and has no native oxide, interlayer, hydrogen or fixed charge. Both of the channel's faces end in Ga and In. The insulator has just enough extra anions to take the electrons of the faces' cut bonds. The channel is an unstrained, ordered cell of eight atoms, and not a random alloy. The insulator was melted and quenched between the faces by the learned potential PET-MAD, with every mass set to 25 u, under restraints that keep the channel whole, its back bonds free of anions, the anions apart and the film unpolarised. Then r²SCAN relaxed it for up to about eight steps at one k-point, with the channel's inner planes held, and lined up the two sides by the potentials at their atoms. The insulator's edges are medians over 6 cells of the glass alone, which PET-MAD quenched and r²SCAN relaxed. They are from PBE0 with 1/ε∞ of exact exchange, in one snapshot of PET-MAD's zero-point and 300 K vibrations. The channel's edges are HSE06's at r²SCAN's lattice, with the valence edge raised as spin–orbit coupling raises r²SCAN's. The code is our DFT code, but for the channel's lattice and spin–orbit shift and the glass's ε∞, which are VASP's.", "check_against_measurements": {"summary": "This method failed its check, against internal photoemission from one group on 12 channels and photoemission from seven groups on silicon. Between channels, a change in the insulator's conduction edge over the channel's valence edge was 0.68 eV off (root mean square), where 0.5 was allowed and predicting no change gives 0.70. A change of insulator was 0.69 eV off for electrons, against 0.64, and 0.87 for holes, against 0.92. Without silica, both were about twice as far off as predicting no change. Against internal photoemission, the conduction edges of insulators other than silica lay 0.5 eV too low on silicon, on average, and 0.5 eV too high on germanium. Barriers for holes were 0.7 eV too high on average, and Al₂O₃'s and HfO₂'s on silicon 0.9 to 2.3 eV too high. Nine of the alloy channels weren't compared, SiGe among them. The channel's gap, which the barrier for electrons subtracts, is unchecked, as are the density, the permittivity and the bonds.", "properties": {}}, "caveats": ["The potential feels no long-range field, and it sets where the ions near the interface end up, and so the interface's dipole. Melting eight pairs again in r²SCAN moved their mean barriers by up to 0.7 eV, and the standard errors leave that out.", "A stack has a gap if r²SCAN gives it over 0.3 eV at its one k-point. The others are averaged in, and the mean is unsound if they are the majority.", "By our own rule, a cell is partly crystallised if its cations' strongest Bragg peak is over half a perfect crystal's. Glassy ones have 0.15 to 0.4 of it, and some lie between.", "The hybrid's gaps of these glasses can miss those of real films by about 2 eV either way. Silica's is 9.9 eV against a measured 8.9 (Afanas'ev and Stesmans, 2000)."], "this_stack": {"electron_barrier_ev": 1.248, "hole_barrier_ev": 2.69, "r2scan_gap_at_one_k_point_ev": 1.87}, "mean_of_all_stacks": {"electron_barrier_ev": 1.179, "hole_barrier_ev": 2.759, "percent_with_a_gap": 100.0}, "partly_crystallised": false, "strongest_bragg_peak_of_the_cations": 0.243, "mean_atom_of_the_channel_faces": {"bonds_to_insulator_anions": 2.5, "bonds_to_insulator_cations": 0.188, "bonds_along_the_face": 0.0, "share_with_under_four_bonds": 0.0}, "largest_force_left_ev_angstrom": 0.099, "quench_ps": 13.8, "structure_from_learned_potential": {"lattice_angstrom": [[11.355, 0.0, 0.0], [0.0, 11.355, 0.0], [0.0, 0.0, 33.674]], "sites_fractional": [["Ga", 0.0129, 0.9987, 0.4057], ["In", 0.2836, 0.2922, 0.4208], ["Ga", 0.9986, 0.4966, 0.4103], ["In", 0.2851, 0.808, 0.4389], ["Ga", 0.5106, 0.0308, 0.4267], ["In", 0.7377, 0.2434, 0.4229], ["Ga", 0.4974, 0.5131, 0.4221], ["In", 0.7921, 0.7845, 0.4396], ["P", 0.1207, 0.3687, 0.3751], ["P", 0.3961, 0.1419, 0.3796], ["P", 0.1369, 0.8643, 0.3785], ["P", 0.3894, 0.6544, 0.3848], ["P", 0.6114, 0.3791, 0.3799], ["P", 0.8839, 0.1352, 0.3771], ["P", 0.6245, 0.8801, 0.3899], ["P", 0.8871, 0.6482, 0.3811], ["Ga", 0.002, 0.2512, 0.3346], ["In", 0.2598, 0.0089, 0.3382], ["Ga", 0.0059, 0.7528, 0.3363], ["In", 0.26, 0.5146, 0.3397], ["Ga", 0.5058, 0.2569, 0.3356], ["In", 0.746, 0.9976, 0.3393], ["Ga", 0.5085, 0.7594, 0.3404], ["In", 0.7536, 0.5083, 0.3397], ["P", 0.1144, 0.125, 0.295], ["P", 0.3856, 0.375, 0.295], ["P", 0.1144, 0.625, 0.295], ["P", 0.3856, 0.875, 0.295], ["P", 0.6144, 0.125, 0.295], ["P", 0.8856, 0.375, 0.295], ["P", 0.6144, 0.625, 0.295], ["P", 0.8856, 0.875, 0.295], ["Ga", 0.0, 0.0, 0.2529], ["In", 0.25, 0.25, 0.2529], ["Ga", 0.0, 0.5, 0.2529], ["In", 0.25, 0.75, 0.2529], ["Ga", 0.5, 0.0, 0.2529], ["In", 0.75, 0.25, 0.2529], ["Ga", 0.5, 0.5, 0.2529], ["In", 0.75, 0.75, 0.2529], ["P", 0.1144, 0.375, 0.2107], ["P", 0.3856, 0.125, 0.2107], ["P", 0.1144, 0.875, 0.2107], ["P", 0.3856, 0.625, 0.2107], ["P", 0.6144, 0.375, 0.2107], ["P", 0.8856, 0.125, 0.2107], ["P", 0.6144, 0.875, 0.2107], ["P", 0.8856, 0.625, 0.2107], ["Ga", 0.0, 0.25, 0.1686], ["In", 0.25, 0.0, 0.1686], ["Ga", 0.0, 0.75, 0.1686], ["In", 0.25, 0.5, 0.1686], ["Ga", 0.5, 0.25, 0.1686], ["In", 0.75, 0.0, 0.1686], ["Ga", 0.5, 0.75, 0.1686], ["In", 0.75, 0.5, 0.1686], ["P", 0.1144, 0.125, 0.1264], ["P", 0.3856, 0.375, 0.1264], ["P", 0.1144, 0.625, 0.1264], ["P", 0.3856, 0.875, 0.1264], ["P", 0.6144, 0.125, 0.1264], ["P", 0.8856, 0.375, 0.1264], ["P", 0.6144, 0.625, 0.1264], ["P", 0.8856, 0.875, 0.1264], ["Ga", 0.0087, 0.988, 0.0851], ["In", 0.2542, 0.2447, 0.0828], ["Ga", 0.998, 0.4933, 0.083], ["In", 0.2585, 0.7433, 0.0856], ["Ga", 0.4994, 0.998, 0.0847], ["In", 0.755, 0.2464, 0.0836], ["Ga", 0.5044, 0.4928, 0.0842], ["In", 0.7522, 0.7488, 0.0823], ["P", 0.1081, 0.3589, 0.0403], ["P", 0.384, 0.1139, 0.0396], ["P", 0.1377, 0.8757, 0.0437], ["P", 0.3837, 0.6087, 0.042], ["P", 0.6211, 0.3724, 0.0392], ["P", 0.8743, 0.0969, 0.0457], ["P", 0.6145, 0.8802, 0.0428], ["P", 0.8815, 0.6117, 0.0382], ["Ga", 0.0011, 0.1992, 0.0057], ["In", 0.2811, 0.9767, 0.9874], ["Ga", 0.0181, 0.7428, 0.009], ["In", 0.2196, 0.5112, 0.0012], ["Ga", 0.5091, 0.2358, 0.0013], ["In", 0.7277, 0.0204, 0.9918], ["Ga", 0.5088, 0.7378, 0.0063], ["In", 0.7324, 0.5022, 0.9886], ["O", 0.5511, 0.5805, 0.7969], ["Ta", 0.2321, 0.5333, 0.4853], ["O", 0.7343, 0.2585, 0.5599], ["Ta", 0.6249, 0.4385, 0.6778], ["O", 0.9656, 0.5995, 0.6687], ["Ta", 0.5043, 0.1124, 0.9112], ["O", 0.293, 0.2141, 0.4769], ["Ta", 0.3303, 0.3461, 0.644], ["O", 0.8262, 0.0319, 0.8361], ["O", 0.0238, 0.372, 0.6871], ["O", 0.6, 0.1432, 0.9676], ["Ta", 0.4899, 0.0967, 0.6915], ["O", 0.514, 0.2465, 0.5248], ["O", 0.7125, 0.2976, 0.6752], ["Ta", 0.9667, 0.0558, 0.4873], ["O", 0.3596, 0.9896, 0.7855], ["Ta", 0.2083, 0.5744, 0.7687], ["O", 0.3013, 0.2886, 0.8929], ["O", 0.1781, 0.8814, 0.9452], ["Ta", 0.9854, 0.4336, 0.8177], ["O", 0.3379, 0.8467, 0.8764], ["O", 0.1, 0.5897, 0.5181], ["O", 0.6871, 0.0341, 0.5316], ["O", 0.9153, 0.9348, 0.4473], ["Ta", 0.7575, 0.2918, 0.6167], ["O", 0.8705, 0.7408, 0.5524], ["O", 0.0819, 0.0828, 0.9758], ["Ta", 0.7576, 0.9674, 0.6456], ["Ta", 0.3547, 0.2575, 0.5338], ["O", 0.3602, 0.4476, 0.4458], ["O", 0.8414, 0.4303, 0.787], ["O", 0.1634, 0.9093, 0.7122], ["Ta", 0.9448, 0.6008, 0.5387], ["O", 0.6782, 0.8716, 0.9592], ["O", 0.0955, 0.1058, 0.5185], ["O", 0.7115, 0.8204, 0.4951], ["O", 0.04, 0.1397, 0.8357], ["O", 0.617, 0.1262, 0.4551], ["O", 0.2711, 0.2335, 0.7497], ["O", 0.392, 0.5841, 0.9425], ["Ta", 0.6688, 0.747, 0.9261], ["O", 0.5213, 0.7355, 0.9008], ["Ta", 0.4701, 0.4612, 0.8233], ["O", 0.9925, 0.5515, 0.5892], ["O", 0.4471, 0.81, 0.7263], ["O", 0.6335, 0.0164, 0.9005], ["O", 0.6212, 0.6497, 0.9739], ["O", 0.6457, 0.413, 0.8326], ["Ta", 0.8401, 0.6872, 0.6947], ["Ta", 0.1158, 0.2876, 0.7244], ["O", 0.7718, 0.84, 0.8864], ["O", 0.3185, 0.5149, 0.8052], ["O", 0.1144, 0.3699, 0.8475], ["O", 0.6302, 0.5566, 0.4537], ["Ta", 0.08, 0.6068, 0.9169], ["O", 0.9171, 0.9577, 0.5294], ["O", 0.0575, 0.5666, 0.7903], ["O", 0.2043, 0.0582, 0.8888], ["Ta", 0.2354, 0.0478, 0.4897], ["O", 0.4525, 0.44, 0.6676], ["O", 0.4511, 0.2113, 0.6555], ["O", 0.5094, 0.1516, 0.7434], ["O", 0.0472, 0.335, 0.7741], ["O", 0.9085, 0.3571, 0.6197], ["O", 0.2665, 0.1593, 0.825], ["O", 0.1857, 0.8933, 0.4853], ["Ta", 0.7989, 0.0171, 0.8907], ["O", 0.9079, 0.9907, 0.67], ["O", 0.7585, 0.1232, 0.6244], ["O", 0.8725, 0.38, 0.8634], ["O", 0.3862, 0.0591, 0.9432], ["Ta", 0.6754, 0.1901, 0.5134], ["O", 0.2435, 0.7317, 0.7577], ["O", 0.8327, 0.4794, 0.5287], ["O", 0.207, 0.4553, 0.9406], ["Ta", 0.1585, 0.2173, 0.8673], ["O", 0.9974, 0.5747, 0.8629], ["O", 0.7382, 0.4113, 0.9297], ["O", 0.7303, 0.8947, 0.596], ["O", 0.3743, 0.9761, 0.4539], ["O", 0.9445, 0.8547, 0.9781], ["Ta", 0.3778, 0.1711, 0.7823], ["O", 0.9632, 0.9836, 0.7684], ["Ta", 0.7125, 0.5331, 0.7803], ["Ta", 0.3598, 0.4158, 0.9236], ["Ta", 0.7741, 0.8843, 0.5404], ["Ta", 0.7714, 0.4933, 0.4745], ["O", 0.7784, 0.6279, 0.8266], ["Ta", 0.3194, 0.8815, 0.7406], ["Ta", 0.7013, 0.3415, 0.8806], ["O", 0.3186, 0.0911, 0.5373], ["O", 0.7781, 0.6456, 0.7454], ["O", 0.1082, 0.6431, 0.975], ["O", 0.8455, 0.1636, 0.4866], ["O", 0.3143, 0.6698, 0.48], ["O", 0.0956, 0.084, 0.4459], ["O", 0.7008, 0.3345, 0.4801], ["O", 0.781, 0.6337, 0.9107], ["O", 0.7229, 0.5686, 0.6729], ["O", 0.6364, 0.4526, 0.7357], ["Ta", 0.3624, 0.7358, 0.921], ["O", 0.645, 0.4113, 0.6176], ["O", 0.1544, 0.9305, 0.8216], ["Ta", 0.2914, 0.9817, 0.85], ["O", 0.2259, 0.6564, 0.897], ["O", 0.8663, 0.6354, 0.4773], ["O", 0.9772, 0.9729, 0.8887], ["O", 0.3403, 0.2925, 0.5893], ["O", 0.2067, 0.4694, 0.7287], ["O", 0.1906, 0.4506, 0.6325], ["Ta", 0.9195, 0.3271, 0.9232], ["Ta", 0.0282, 0.952, 0.9437], ["O", 0.1229, 0.5201, 0.4449], ["O", 0.3586, 0.0091, 0.6996], ["O", 0.2332, 0.2694, 0.6778], ["O", 0.7891, 0.202, 0.894], ["O", 0.05, 0.2365, 0.9121], ["O", 0.4524, 0.3044, 0.8048], ["O", 0.9787, 0.4744, 0.9338], ["O", 0.8564, 0.0377, 0.9447], ["O", 0.0552, 0.1366, 0.7172], ["O", 0.994, 0.7425, 0.9115], ["O", 0.8917, 0.2829, 0.9752], ["O", 0.396, 0.8109, 0.971], ["O", 0.8695, 0.4214, 0.4359], ["O", 0.7608, 0.8057, 0.6684], ["Ta", 0.8745, 0.7015, 0.8638], ["O", 0.4472, 0.4806, 0.8772], ["Ta", 0.011, 0.9624, 0.7155], ["O", 0.6175, 0.0023, 0.6747], ["Ta", 0.9899, 0.9806, 0.8239], ["O", 0.4407, 0.0678, 0.8612], ["O", 0.287, 0.4091, 0.5208], ["O", 0.9473, 0.8021, 0.7154], ["Ta", 0.0248, 0.4688, 0.64], ["O", 0.9433, 0.8149, 0.8312], ["O", 0.5563, 0.2685, 0.894], ["O", 0.428, 0.337, 0.9656]]}, "structure_after_r2scan": {"lattice_angstrom": [[11.355, 0.0, 0.0], [0.0, 11.355, 0.0], [0.0, 0.0, 33.674]], "sites_fractional": [["Ga", 0.0072, 0.9928, 0.4056], ["In", 0.2808, 0.2919, 0.4208], ["Ga", 0.9939, 0.4946, 0.4099], ["In", 0.2812, 0.8019, 0.4386], ["Ga", 0.5012, 0.0289, 0.4257], ["In", 0.737, 0.2397, 0.4228], ["Ga", 0.4936, 0.5097, 0.4216], ["In", 0.783, 0.7795, 0.4386], ["P", 0.1172, 0.3664, 0.3753], ["P", 0.3909, 0.142, 0.3789], ["P", 0.1332, 0.8596, 0.3787], ["P", 0.3871, 0.6525, 0.3847], ["P", 0.6085, 0.3753, 0.3798], ["P", 0.8819, 0.1326, 0.3767], ["P", 0.6188, 0.8779, 0.3897], ["P", 0.8835, 0.6469, 0.3809], ["Ga", 0.0003, 0.2492, 0.3344], ["In", 0.2557, 0.0054, 0.3384], ["Ga", 0.0035, 0.7511, 0.336], ["In", 0.2578, 0.5122, 0.34], ["Ga", 0.5039, 0.2548, 0.3352], ["In", 0.7432, 0.9948, 0.3393], ["Ga", 0.5066, 0.7576, 0.3401], ["In", 0.751, 0.5056, 0.3397], ["P", 0.1144, 0.125, 0.295], ["P", 0.3856, 0.375, 0.295], ["P", 0.1144, 0.625, 0.295], ["P", 0.3856, 0.875, 0.295], ["P", 0.6144, 0.125, 0.295], ["P", 0.8856, 0.375, 0.295], ["P", 0.6144, 0.625, 0.295], ["P", 0.8856, 0.875, 0.295], ["Ga", 0.0, 0.0, 0.2529], ["In", 0.25, 0.25, 0.2529], ["Ga", 0.0, 0.5, 0.2529], ["In", 0.25, 0.75, 0.2529], ["Ga", 0.5, 0.0, 0.2529], ["In", 0.75, 0.25, 0.2529], ["Ga", 0.5, 0.5, 0.2529], ["In", 0.75, 0.75, 0.2529], ["P", 0.1144, 0.375, 0.2107], ["P", 0.3856, 0.125, 0.2107], ["P", 0.1144, 0.875, 0.2107], ["P", 0.3856, 0.625, 0.2107], ["P", 0.6144, 0.375, 0.2107], ["P", 0.8856, 0.125, 0.2107], ["P", 0.6144, 0.875, 0.2107], ["P", 0.8856, 0.625, 0.2107], ["Ga", 0.0, 0.25, 0.1686], ["In", 0.25, 0.0, 0.1686], ["Ga", 0.0, 0.75, 0.1686], ["In", 0.25, 0.5, 0.1686], ["Ga", 0.5, 0.25, 0.1686], ["In", 0.75, 0.0, 0.1686], ["Ga", 0.5, 0.75, 0.1686], ["In", 0.75, 0.5, 0.1686], ["P", 0.1144, 0.125, 0.1264], ["P", 0.3856, 0.375, 0.1264], ["P", 0.1144, 0.625, 0.1264], ["P", 0.3856, 0.875, 0.1264], ["P", 0.6144, 0.125, 0.1264], ["P", 0.8856, 0.375, 0.1264], ["P", 0.6144, 0.625, 0.1264], ["P", 0.8856, 0.875, 0.1264], ["Ga", 0.0064, 0.9899, 0.0853], ["In", 0.2502, 0.25, 0.0831], ["Ga", 0.9955, 0.4961, 0.0819], ["In", 0.2559, 0.7455, 0.0859], ["Ga", 0.4981, 0.0009, 0.0848], ["In", 0.7535, 0.248, 0.0829], ["Ga", 0.503, 0.4937, 0.0843], ["In", 0.7481, 0.7525, 0.082], ["P", 0.1104, 0.3668, 0.0387], ["P", 0.3828, 0.1204, 0.0407], ["P", 0.1339, 0.8775, 0.0435], ["P", 0.3807, 0.61, 0.0432], ["P", 0.6179, 0.376, 0.0383], ["P", 0.8752, 0.098, 0.0449], ["P", 0.6109, 0.8846, 0.0417], ["P", 0.8755, 0.6188, 0.0364], ["Ga", 0.0063, 0.2048, 0.0069], ["In", 0.278, 0.9819, 0.991], ["Ga", 0.0125, 0.7504, 0.0065], ["In", 0.2215, 0.5238, 0.998], ["Ga", 0.5011, 0.244, 0.9999], ["In", 0.7258, 0.025, 0.9909], ["Ga", 0.4971, 0.7423, 0.007], ["In", 0.722, 0.511, 0.9881], ["O", 0.5299, 0.5823, 0.7951], ["Ta", 0.2246, 0.5319, 0.4851], ["O", 0.7204, 0.2555, 0.5578], ["Ta", 0.6032, 0.4397, 0.6747], ["O", 0.9453, 0.6016, 0.6658], ["Ta", 0.4936, 0.1131, 0.912], ["O", 0.2836, 0.2078, 0.4761], ["Ta", 0.3093, 0.3483, 0.6423], ["O", 0.8133, 0.0349, 0.838], ["O", 0.0027, 0.3749, 0.6856], ["O", 0.5915, 0.147, 0.967], ["Ta", 0.4674, 0.0987, 0.6913], ["O", 0.5001, 0.2401, 0.5242], ["O", 0.6905, 0.2994, 0.6729], ["Ta", 0.9531, 0.051, 0.4871], ["O", 0.3408, 0.9926, 0.7854], ["Ta", 0.1847, 0.5787, 0.7689], ["O", 0.28, 0.2954, 0.8915], ["O", 0.1829, 0.8752, 0.9419], ["Ta", 0.958, 0.4342, 0.8161], ["O", 0.3123, 0.8457, 0.8746], ["O", 0.0911, 0.5889, 0.5173], ["O", 0.6722, 0.0309, 0.5291], ["O", 0.9078, 0.9294, 0.447], ["Ta", 0.7376, 0.2915, 0.614], ["O", 0.8575, 0.7399, 0.5515], ["O", 0.0902, 0.0919, 0.9749], ["Ta", 0.7311, 0.9677, 0.6441], ["Ta", 0.34, 0.2516, 0.533], ["O", 0.3574, 0.4449, 0.4461], ["O", 0.8148, 0.4261, 0.7844], ["O", 0.1387, 0.9135, 0.7112], ["Ta", 0.9335, 0.6019, 0.536], ["O", 0.692, 0.8708, 0.9583], ["O", 0.0825, 0.0975, 0.5182], ["O", 0.6988, 0.8146, 0.4938], ["O", 0.0247, 0.1371, 0.8344], ["O", 0.6063, 0.1264, 0.454], ["O", 0.2447, 0.2323, 0.7505], ["O", 0.355, 0.5955, 0.9452], ["Ta", 0.645, 0.7537, 0.9249], ["O", 0.4882, 0.7591, 0.908], ["Ta", 0.4477, 0.4679, 0.8235], ["O", 0.9772, 0.5496, 0.587], ["O", 0.4187, 0.8144, 0.7247], ["O", 0.621, 0.0137, 0.9018], ["O", 0.607, 0.6553, 0.9729], ["O", 0.6212, 0.4169, 0.8327], ["Ta", 0.8198, 0.6879, 0.6921], ["Ta", 0.0923, 0.2902, 0.7229], ["O", 0.754, 0.8395, 0.884], ["O", 0.2958, 0.524, 0.8063], ["O", 0.0896, 0.3678, 0.8448], ["O", 0.6264, 0.5562, 0.4526], ["Ta", 0.0551, 0.597, 0.9165], ["O", 0.899, 0.9563, 0.5293], ["O", 0.0326, 0.5668, 0.7892], ["O", 0.1827, 0.0562, 0.8893], ["Ta", 0.2233, 0.0416, 0.4885], ["O", 0.4298, 0.4459, 0.664], ["O", 0.431, 0.2149, 0.6559], ["O", 0.4888, 0.1564, 0.7428], ["O", 0.0213, 0.337, 0.772], ["O", 0.8888, 0.3563, 0.6181], ["O", 0.2538, 0.161, 0.8264], ["O", 0.18, 0.8859, 0.485], ["Ta", 0.7873, 0.0114, 0.892], ["O", 0.8789, 0.9928, 0.6699], ["O", 0.7329, 0.1228, 0.6228], ["O", 0.8484, 0.3773, 0.861], ["O", 0.3736, 0.0659, 0.9444], ["Ta", 0.6597, 0.1863, 0.511], ["O", 0.2175, 0.7368, 0.7574], ["O", 0.8242, 0.4768, 0.5277], ["O", 0.1843, 0.454, 0.9388], ["Ta", 0.1374, 0.2198, 0.8656], ["O", 0.9731, 0.5695, 0.8609], ["O", 0.7213, 0.4083, 0.9306], ["O", 0.7076, 0.8933, 0.5944], ["O", 0.3652, 0.973, 0.4528], ["O", 0.9592, 0.87, 0.9739], ["Ta", 0.3579, 0.1756, 0.7813], ["O", 0.9409, 0.9824, 0.7675], ["Ta", 0.6897, 0.5325, 0.7775], ["Ta", 0.3393, 0.4204, 0.9224], ["Ta", 0.7572, 0.8798, 0.5394], ["Ta", 0.7649, 0.4885, 0.4735], ["O", 0.7622, 0.6269, 0.8219], ["Ta", 0.2933, 0.886, 0.7406], ["Ta", 0.6837, 0.347, 0.8801], ["O", 0.3035, 0.0871, 0.5369], ["O", 0.7566, 0.643, 0.7421], ["O", 0.0944, 0.6438, 0.9732], ["O", 0.833, 0.1603, 0.4845], ["O", 0.3103, 0.6662, 0.4806], ["O", 0.0871, 0.0776, 0.4461], ["O", 0.6907, 0.333, 0.4791], ["O", 0.7349, 0.6301, 0.9026], ["O", 0.7028, 0.5673, 0.6698], ["O", 0.6125, 0.4541, 0.7326], ["Ta", 0.3217, 0.7514, 0.9245], ["O", 0.6241, 0.4097, 0.6143], ["O", 0.1374, 0.9338, 0.8198], ["Ta", 0.275, 0.9841, 0.8496], ["O", 0.1962, 0.6618, 0.8967], ["O", 0.8619, 0.6321, 0.4768], ["O", 0.9666, 0.9637, 0.8873], ["O", 0.3218, 0.2891, 0.5887], ["O", 0.1854, 0.4718, 0.7295], ["O", 0.1698, 0.4505, 0.6307], ["Ta", 0.8953, 0.313, 0.925], ["Ta", 0.0388, 0.9677, 0.9398], ["O", 0.1195, 0.5225, 0.4437], ["O", 0.3332, 0.0166, 0.7004], ["O", 0.2139, 0.2747, 0.6779], ["O", 0.77, 0.204, 0.8947], ["O", 0.0303, 0.2319, 0.9109], ["O", 0.427, 0.3134, 0.8031], ["O", 0.9543, 0.4645, 0.9319], ["O", 0.858, 0.0502, 0.9428], ["O", 0.0312, 0.1394, 0.7157], ["O", 0.9543, 0.7222, 0.913], ["O", 0.8856, 0.2804, 0.978], ["O", 0.3769, 0.8166, 0.9761], ["O", 0.8655, 0.4171, 0.4355], ["O", 0.7383, 0.8047, 0.6662], ["Ta", 0.8513, 0.6969, 0.8623], ["O", 0.4279, 0.4912, 0.8779], ["Ta", 0.9861, 0.9654, 0.7143], ["O", 0.5921, 0.0006, 0.6737], ["Ta", 0.9724, 0.9756, 0.823], ["O", 0.4253, 0.0636, 0.863], ["O", 0.2706, 0.4023, 0.5195], ["O", 0.9245, 0.8037, 0.7131], ["Ta", 0.004, 0.4701, 0.6375], ["O", 0.9252, 0.8121, 0.8304], ["O", 0.5387, 0.2691, 0.8934], ["O", 0.4113, 0.3448, 0.9649]]}, "definitions": "The barrier for holes is the channel's valence edge less the insulator's, and that for electrons is the insulator's conduction edge less the channel's. By our own rule, the glass's valence edge passes over one filled level for every 20 anions, which in oxides usually puts it 0.2 to 0.7 eV under the highest, and with nitrogen can put it further. Its conduction edge passes over up to as many empty levels that are spread over fewer than ten atoms.", "run_times": ["r²SCAN and HSE06 on the channel's crystal in our DFT code (8 atoms): 85 s on 16 vCPUs (Intel Xeon).", "melt, quench and vibrations of the glass with PET-MAD, 6 runs (98 atoms): 900 to 1,981 s each on 4 vCPUs (AMD EPYC, Intel Xeon).", "r²SCAN relaxation of the glass in our DFT code, 6 runs (98 atoms): 135 to 507 s each on 16 vCPUs (AMD EPYC, Intel Xeon).", "levels of the glass in our DFT code, once with HSE06 and twice with dielectric-dependent PBE0, 6 runs (98 atoms): 205 to 414 s each on 16 vCPUs (AMD EPYC).", "melt and quench of the insulator on the channel with PET-MAD, 10 runs (226 atoms): 549 to 1,226 s each on 16 vCPUs (AMD EPYC, Intel Xeon).", "r²SCAN relaxation of the stack in our DFT code, 10 runs (226 atoms): 208 to 638 s each on 16 vCPUs (AMD EPYC, Intel Xeon)."]}